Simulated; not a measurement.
{"formula": "AgBiO2", "space_group": "P2_1/m", "property": "lattice thermal conductivity", "of": {"temperature_K": 300}, "method": {"name": "the phonons' Boltzmann equation with three-phonon, four-phonon and isotope scattering, and wave-like tunnelling between branches, on forces from r²SCAN+rVV10", "program": "The DFT code, phono3py 4.13 and FourPhonon 1.3, with our own scripts for the force constants", "known_error": "In our test of r²SCAN+rVV10 near 300 K on 14 crystals of layers or chains, and none of molecules, it was typically a factor of 1.4 from the measured value, and mostly too high."}, "notes": ["The crystal is taken as perfectly ordered, and any mixing of its elements on one kind of site, as in a solid solution, would usually lower the conductivity, and greatly if their masses differ widely.", "The conductivity is a mean over directions, for the perfect lattice as it is at 0 K, whether or not that survives to this temperature.", "The force constants were fitted to the forces in 178 randomly displaced supercells, with Born charges found by perturbation theory with r²SCAN.", "Across weak bonds the value is the least sure: in three layered crystals, other random supercells moved it by 11 to 24%, and the ratio of the best direction to the worst by up to 37%.", "The strongest bonds set the cubic forces' share, which says little of a loosely held atom.", "The carriers' medians are weighted by the heat that each mode carries, and that of the free path needn't be the product of the other two. These medians follow whichever modes still carry the heat, so more scattering can raise them.", "The carriers' speed along a direction is only its part that way, and the figures that name no direction are of the mean.", "Branches are counted from the lowest at each wavevector.", "The phonons' mesh has 1,377 wavevectors, and a listed mode's share of the heat is that of all its equivalent wavevectors together. The modes nearest Γ also stand for the longer waves that the mesh misses, so their shares, and those of the lowest frequencies, depend on the mesh.", "Tunnelling between branches is in the conductivity, and is left out of the shares of the heat and of the medians.", "Wavevectors q are in the reciprocal axes of the conventional cell.", "The vibrations are calculated without spin–orbit coupling, which can shift them with such heavy atoms.", "The remaining notes are on the crystal's structure and ground state.", "r²SCAN+rVV10 puts Cu's and Ag's filled d levels too high, so such a compound's gap is typically 0.8 to 1.5 eV too narrow, and can close."], "caution": "The crystal's structure or ground state is in some doubt; see the notes after the results.", "values": {"conductivity_W_per_m_K": 4.7, "conductivity_by_axis_W_per_m_K": {"a": 5.4, "b": 5.9, "c": 3.5}, "principal_conductivities_W_per_m_K": [2.8, 5.4, 5.9], "isotopically_pure_conductivity_W_per_m_K": 4.7, "conductivity_in_100_nm_grains_W_per_m_K": 3.2, "conductivity_by_axis_within_one_100_nm_grain_W_per_m_K": {"a": 3.5, "b": 4.3, "c": 2.3}, "frequency_below_which_heat_is_carried_in_100_nm_grains_cm-1": {"50%": 44, "90%": 215}, "percent_of_heat_by_the_lowest_three_branches_in_100_nm_grains": 64, "lattice_thermal_diffusivity_mm2_per_s": 2.3, "isochoric_heat_capacity_MJ_per_m3_K": 2.05, "heat_carriers": {"median_free_path_nm": 43, "median_speed_km_per_s": 1.9, "median_lifetime_ps": 21, "percent_of_heat_capacity_that_carries_half_the_heat": 1.4}, "heat_carriers_along_the_best_direction": {"median_speed_km_per_s": 1.6, "median_lifetime_ps": 16, "percent_of_heat_capacity_that_carries_half_the_heat": 1.4}, "heat_carriers_along_the_worst_direction": {"median_speed_km_per_s": 1.2, "median_lifetime_ps": 28, "percent_of_heat_capacity_that_carries_half_the_heat": 0.55}, "frequency_below_which_heat_is_carried_cm-1": {"50%": 34, "90%": 131}, "percent_of_heat_by_frequency_cm-1": {"0 to 50": 70, "50 to 100": 17, "100 to 150": 4, "150 to 200": 2, "200 to 250": 2, "250 to 300": 2, "over 300": 3}, "percent_of_heat_by_branch": {"1": 29, "2": 29, "3": 17, "4": 2, "5": 4, "6": 4, "7 to 24": 14}, "modes_that_carry_the_most_heat": [{"branch": 1, "at": "q = (0, 0, 1/9)", "equivalent_wavevectors": 2, "frequency_cm-1": 8, "speed_km_per_s": 2.7, "lifetime_ps": 150, "percent_of_heat": 1.9}, {"branch": 2, "at": "q = (1/9, 1/17, −1/9)", "equivalent_wavevectors": 4, "frequency_cm-1": 16, "speed_km_per_s": 2.9, "lifetime_ps": 65, "percent_of_heat": 1.7}, {"branch": 1, "at": "q = (0, 1/17, 1/9)", "equivalent_wavevectors": 4, "frequency_cm-1": 10, "speed_km_per_s": 2.2, "lifetime_ps": 100, "percent_of_heat": 1.4}, {"branch": 3, "at": "q = (0, 1/17, 0)", "equivalent_wavevectors": 2, "frequency_cm-1": 20, "speed_km_per_s": 3.4, "lifetime_ps": 67, "percent_of_heat": 1.3}, {"branch": 3, "at": "q = (1/9, 1/17, 0)", "equivalent_wavevectors": 4, "frequency_cm-1": 25, "speed_km_per_s": 3.0, "lifetime_ps": 46, "percent_of_heat": 1.2}, {"branch": 3, "at": "q = (1/9, 1/17, −1/9)", "equivalent_wavevectors": 4, "frequency_cm-1": 28, "speed_km_per_s": 3.2, "lifetime_ps": 37, "percent_of_heat": 1.1}, {"branch": 2, "at": "q = (2/9, 1/17, 0)", "equivalent_wavevectors": 4, "frequency_cm-1": 23, "speed_km_per_s": 3.0, "lifetime_ps": 53, "percent_of_heat": 1.1}, {"branch": 3, "at": "q = (0, 1/17, 1/9)", "equivalent_wavevectors": 4, "frequency_cm-1": 27, "speed_km_per_s": 3.1, "lifetime_ps": 38, "percent_of_heat": 1.1}], "heat_capacity_weighted_anharmonic_linewidth_percent_of_frequency": 3.3, "cubic_forces_at_classical_thermal_displacements_percent_of_harmonic": 18, "four_phonon_percent_of_heat_carrying_phonons_scattering": 9, "tunnelling_percent_of_conductivity": 4}, "structure": {"cell": {"a": 6.559, "b": 3.518, "c": 6.711, "beta": 116.16}, "sites": [["Ag", "2e", 0.0282, 0.25, 0.1793], ["Bi", "2e", 0.4337, 0.25, 0.7368], ["O", "2e", 0.3775, 0.25, 0.3051], ["O", "2e", 0.6827, 0.25, 0.0783]], "relaxed_in": "r²SCAN+rVV10", "starting_structure": "a calculated one from the Materials Project"}, "ground_state": {"method": "r²SCAN+rVV10", "program": "dft", "energy_above_hull_meV_per_atom": 26, "magnetic_order": "none"}, "notes_on_the_results": {"notes": ["The direction of the lowest principal value lies 5° from the normal to a and b.", "The conductivity would be 11% higher without four-phonon scattering, and 1% lower in the relaxation-time approximation.", "Our own correction for the longest sound waves, which phono3py's mesh samples poorly, gives 9% of the conductivity.", "The grains' walls are taken to scatter every phonon. The conductivity in grains includes 0.20 W/(m K) of tunnelling, which was calculated again with the walls' scattering added to the modes' widths. The values by axis within one grain include tunnelling.", "Tunnelling isn't calculated again for the mean values without four-phonon scattering and with one isotope of each element, but is held at 0.20 W/(m K).", "By the fitted force constants, the lowest optical mode at Γ is 62 cm⁻¹, moving the atoms mostly along b, with 98% of its kinetic energy on Bi; and the lowest mode of the waves that double the cell, at q = (1/2, 0, 0), is 18 cm⁻¹, moving the atoms mostly along b, with 89% of its kinetic energy on Bi and 11% on O. Under 40 cm⁻¹ the fit can be off by tens of cm⁻¹, and can hide a weak instability. A mode can be low because its atoms are heavy, so these shares needn't show which atom is held most loosely.", "A separate calculation of its harmonic spectrum, by frozen waves, found no imaginary mode at its own wavevectors.", "The remaining notes are on the crystal's structure and ground state.", "Learned potentials relaxed some other structures of this formula and put them higher, and DFT didn't calculate them, so one may still be lower."]}, "run_times": {"this_property": ["Drawing of randomly displaced supercells: 2 s on 4 vCPUs (AMD EPYC).", "r²SCAN+rVV10 single point, 138 runs: from 6 s (40 atoms, 12 k-points) to 24 s (40 atoms, 32 k-points) on 16 vCPUs (AMD EPYC), summing to 27 min.", "r²SCAN+rVV10 single point, 44 runs (24 atoms): from 15 s (15 k-points) to 26 s (18 k-points) on 4 vCPUs (AMD EPYC), summing to 15 min.", "r²SCAN DFPT permittivity and Born charges with their ground state (8 atoms, 112 k-points, further k-points of its own for the field's response): 18 s on 16 vCPUs (AMD EPYC).", "phono3py and FourPhonon, phonon Boltzmann transport with three-phonon scattering and randomly sampled four-phonon processes, after a fit of force constants to given forces (8 atoms, 1,377 three-phonon q-points): 8.7 min on 16 vCPUs (Intel Xeon).", "Together these used 11 vCPU-hours."]}}